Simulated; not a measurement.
{"formula": "Sr3Ca2Al9", "space_group": "R-3m", "property": "electron–phonon coupling and superconductivity", "method": {"name": "Harmonic phonons and their coupling to the electrons by linear response in r²SCAN, without spin–orbit coupling, and then the isotropic Eliashberg equations, with an assumed μ* of 0.13, the conventional value (arXiv:cond-mat/9604124), which we take at the phonons' root mean square energy", "program": "dft", "known_error": "In our tests on 39 superconductors it gave 0.3 to 5.5 times the measured transition temperature, and typically 1.3 times, on 20 its λ was typically 1.5 times the value inferred from experiment, and a few metals that hardly superconduct, or don't, got transitions of up to 12 K."}, "notes": ["The mesh of phonons stands for a supercell 12 Å wide. The electrons' smearing of 0.4 eV, with which the phonons were calculated, can hide a weak charge-density wave. For the sums over the Fermi surface, the phonons and their coupling were interpolated onto a much denser mesh.", "With an eighth of the points on the mesh for the Fermi surface, λ comes out within 1%. The full mesh's density of states is within 3% of the converged one. The phonons' own mesh wasn't refined. At q = (0, 0, 1.5) and q = (0.5, 0, 0.5) in the reciprocal axes of the cell that is given, where a distortion would double the primitive cell, the phonons are merely interpolated, so an instability there could be missed.", "A transition temperature of zero means that none was found down to 0.1 K."], "structure": {"cell": {"a": 5.783, "c": 34.896}, "sites": [["Sr", "3a", 0, 0, 0], ["Sr", "6c", 0, 0, 0.1835], ["Ca", "6c", 0, 0, 0.2823], ["Al", "3b", 0, 0, 0.5], ["Al", "6c", 0, 0, 0.373], ["Al", "18h", 0.1633, 0.8367, 0.0989]], "relaxed_in": "r²SCAN", "starting_structure": "a calculated one, made by putting other elements into a structure from the Materials Project or the Crystallography Open Database and relaxing it with the learned potential PET-OMat"}, "values": {"electron_phonon_coupling_lambda": 0.31, "lambda_by_the_element_that_moves": {"Sr": 0.06, "Ca": 0.04, "Al": 0.21}, "three_lowest_branches_share_of_lambda_percent": 6, "most_strongly_coupled_share_of_the_zone_that_gives_half_of_lambda_percent": 48, "superconducting_temperature_K": 0.0, "superconducting_temperature_at_other_mu_star_K": {"0.10": 0.14, "0.16": 0}, "superconducting_temperature_anisotropic_K": 0.0, "sommerfeld_coefficient_with_phonon_enhancement_mJ_per_K2_per_mol_of_formula_units": 16, "states_of_both_spins_at_fermi_level_per_eV_per_atom": 0.36, "plasma_energy_eV": 3.2, "root_mean_square_fermi_speed_1e6_m_per_s": 0.52, "coupling_weighted_logarithmic_mean_phonon_energy_meV": 21, "coupling_weighted_root_mean_square_phonon_energy_meV": 24, "lambda_times_mean_square_phonon_energy_meV2": 180, "phonon_energy_below_which_half_of_lambda_lies_meV": 23, "highest_phonon_energy_meV": 42}, "ground_state": {"method": "r²SCAN", "program": "dft", "energy_above_hull_meV_per_atom": 15, "magnetic_order": "none"}, "run_times": {"this_property": ["r²SCAN single point (14 atoms, 32 k-points): 12 s on 4 vCPUs (Intel Xeon).", "r²SCAN single point (14 atoms, 338 k-points): 9 s on 16 vCPUs (Intel Xeon).", "r²SCAN relaxation (14 atoms, 196 k-points, 3 steps): 9 s on 16 vCPUs (Intel Xeon).", "r²SCAN DFPT electron–phonon coupling with its ground state, Boltzmann resistivity and Eliashberg equations (14 atoms, 108 k-points, 4-point q-mesh, 2,048-point fine k- and q-mesh): 56 min on 60 vCPUs (Intel Xeon).", "Together these used 56 vCPU-hours."]}}